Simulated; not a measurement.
{"material": "amorphous Si₅₆Ge₂₅Zn₁₂Ti₇ oxide", "nominal_atomic_percent": {"Ge": 8.68, "O": 65.28, "Si": 19.44, "Ti": 2.43, "Zn": 4.17}, "how_its_cells_were_made": "The learned potential PET-MAD-S 1.6 cooled 6 melts of about 99 atoms (starting temperature 3900 to 4300 K) at 86 to 95 K/ps, with its pressure corrected to DFT's, to 45% of their starting temperature, and then to 300 K in a few ps. VASP, in r²SCAN+rVV10 without spin, then relaxed each glass's atoms and volume at 0 K. Springs kept the hot anions from pairing. So fast a quench leaves more disorder than a real glass has, and the composition may really crystallise or unmix.", "cells": 6, "density": {"method": "The volume that VASP's r²SCAN+rVV10 gave after the learned potential's quench.", "known_error": "It was 4% from the measured density (root mean square) in 45 oxide glasses and dense films.", "g_per_cm3": 2.89}, "thermal_conductivity": {"method": "Calculated by the harmonic theory of Allen and Feldman, in r²SCAN+rVV10 without spin, by our plane-wave PAW DFT code. That relaxed each cell's atoms again at its volume, to 0.003 eV/Å, and found its force constants by perturbation theory, at 500 eV and Γ. They were interpolated to 4×4×4 wavevectors, with the long-ranged forces of the Born charges. A mode's diffusivity sums its couplings to the others by the heat flux, and we gave that sum's delta function a Gaussian's standard deviation of 1.3 to 1.4 meV, which is four spacings of the lower half of the modes. The modes have Bose–Einstein statistics, and the structure is frozen at every temperature. Anharmonicity, the long free paths of sound waves, any electrons' heat and a film's interfaces are left out.", "known_error": "It usually reads low, and it failed its check on films. For about 55 bulk oxide glasses at room temperature, it gave a median 0.8 of the measured value, and 0.65 to 1.1 for eight in ten. About a quarter of those were measured as diffusivities, which we multiplied by our own heat capacities. For 19 oxide and nitride films the median was 0.8 too, but that range was 0.5 to 1.6, and it predicted the changes between one laboratory's films no better than assuming none. In–Zn and In–Ga–Zn oxides read 0.45 to 0.75, and no oxide of Hf or Zr could be checked. Other temperatures are nearly unchecked, and the cold values can be much lower still, as Si₃N₄'s was at 100 K.", "numerical_tests": "In tests on three to fourteen oxide cells each, other k-points, a higher cutoff or HSE06 moved the value at 300 K by under 2%. Twice the atoms moved Al₂O₃'s by 2%, and SiO₂'s by −1 ± 8%. VASP's force constants, with our own sum, agreed within 3% in two cells.", "cautions": ["Some of these results are doubtful; see the notes after them."], "at_300_k_w_per_m_k": 0.664, "its_standard_error_over_the_cells": 0.03, "by_cell_at_300_k_w_per_m_k": {"1": 0.725, "2": 0.577, "3": 0.666, "4": 0.688, "5": 0.6, "6": 0.727}, "thermal_diffusivity_at_300_k_mm2_per_s": 0.374, "by_temperature_w_per_m_k": {"100 K": 0.388, "150 K": 0.502, "200 K": 0.575, "250 K": 0.626, "300 K": 0.664, "400 K": 0.717, "500 K": 0.751, "600 K": 0.773}, "notes_on_the_results": {"cautions": ["In cells 3 and 6, some interpolated modes away from Γ are imaginary, and are left out."]}}, "minimum_thermal_conductivity": {"method": "Cahill and Pohl's formula, for comparison, with the speeds of sound from Voigt's averages of VASP's r²SCAN+rVV10 elastic constants. For those a learned potential proposed how the ions follow a strain.", "known_error": "For about 75 oxides and nitrides, the value at 300 K was a median 1.0 times the measured one, and 0.7 to 1.6 for eight in ten. Such cells' Young's moduli average about a fifth under the measured ones, so the speeds are probably a tenth low.", "longitudinal_and_transverse_speeds_km_per_s": [4.58, 2.77], "at_300_k_w_per_m_k": 0.84, "at_high_temperature_w_per_m_k": 0.92}, "thermodynamics": {"method": "Our harmonic sums over the same r²SCAN+rVV10 modes of our DFT code, at constant volume.", "known_error": "They weren't checked against measurements. They leave out anharmonicity, expansion, the glass transition and the configurational entropy.", "heat_capacity_j_per_g_k": {"100 K": 0.25, "150 K": 0.37, "200 K": 0.467, "250 K": 0.548, "300 K": 0.615, "400 K": 0.714, "500 K": 0.779, "600 K": 0.823}, "vibrational_entropy_at_300_k_j_per_k_and_mole_of_atoms": 16.9, "zero_point_energy_mev_per_atom": 92.0}, "vibrations": {"method": "Our sums over the same harmonic r²SCAN+rVV10 modes and Allen–Feldman diffusivities of our DFT code, with the cells pooled. A participation ratio is 1 where all atoms share a mode's energy equally.", "known_error": "They weren't checked against measurements. In four cells of various glasses, VASP's wavenumbers agreed within about 5 cm⁻¹ (root mean square). So small a cell describes the lowest band poorly, and overstates a localised mode's participation ratio.", "columns": ["per cent of the modes", "their mean diffusivity in mm²/s", "per cent of the conductivity at 300 K", "their mean participation ratio at Γ", "per cent of the infrared intensity at Γ, by the Born charges of every cell"], "by_wavenumber_per_cm": {"0 to 100": [9.0, 0.699, 25.8, 0.32, 0.4], "100 to 200": [13.9, 0.563, 31.0, 0.43, 1.1], "200 to 300": [14.0, 0.393, 20.3, 0.43, 3.1], "300 to 400": [11.9, 0.253, 10.0, 0.39, 5.3], "400 to 500": [9.3, 0.185, 5.0, 0.34, 7.0], "500 to 600": [7.0, 0.138, 2.3, 0.22, 5.0], "600 to 700": [6.7, 0.122, 1.6, 0.2, 5.0], "700 to 800": [5.6, 0.128, 1.1, 0.19, 6.9], "800 to 900": [5.0, 0.093, 0.6, 0.11, 12.9], "900 to 1000": [5.9, 0.12, 0.6, 0.12, 22.6], "1000 to 1100": [7.3, 0.218, 1.1, 0.17, 22.7], "1100 to 1200": [4.0, 0.21, 0.4, 0.11, 7.3], "1200 to 1300": [0.4, 0.098, 0.0, 0.04, 0.7]}}, "dielectric_response": {"method": "Perturbation theory in r²SCAN+rVV10 by our DFT code, on a shifted 2×2×2 mesh, with the ions' part from the harmonic modes at Γ. One soft mode can dominate that part in a cell, so these are medians over every cell.", "known_error": "These weren't themselves checked against measurements. In 356 oxide cells both constants were a median 2% above those of a method in VASP, whose static constant erred by about 25% against measured oxides. That one was 1.6 to 1.8 times too high for five of nine films with much La or Zr, and only 0.4 to 0.6 of the four highest measured constants, those of Nb₂O₅, SrTa₂O₆, LaLuO₃ and a bismuth borate.", "electronic_dielectric_constant": 2.44, "static_dielectric_constant": 5.6, "mean_born_charges_e": {"Ge": 3.24, "O": -1.67, "Si": 3.28, "Ti": 3.69, "Zn": 1.91}}, "run_times": ["r²SCAN+rVV10 relaxation, perturbation theory with a field and Allen–Feldman sums in our DFT code, 6 runs (98 to 103 atoms): 467 to 619 s each on 16 vCPUs (AMD EPYC)."]}